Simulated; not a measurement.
{"material": "Fm-3m YSe(100) on Pm-3m Pd₃Sn(100)", "family": "joints between two conductors", "design": {"substrate": "Pd3Sn", "film": "YSe", "fit": 1}, "method": "One abrupt interface between two stoichiometric slabs in vacuum, at 0 K, with the film strained to the substrate. Indices are on the axes of each space group's standard setting. Each crystal was relaxed beforehand in r²SCAN+rVV10 in VASP. The learned potential PET-MAD ranked its faces and endings, and with D3 chose the arrangement, and but for magnetic metals and some other magnets set the film's thinning and inner displacements and each slab's far face, which DFT holds as they are. r²SCAN+rVV10 in our DFT code (PAW, 480 eV, dipole correction) relaxed up to 6 Å on each side of the interface, and the same atoms of each slab alone, for up to three pairs of endings. The values are those of the pair with the highest work of separation less the cost of its two cuts, which is the potential's less what the bare slabs gain in DFT.", "check_against_measurements": {"summary": "The works were compared with published values for 30 pairs. The 6 pairs of solid elements, whose values rest on estimated surface energies, were 0.27 J/m² off (root mean square), but the 24 of a metal on a carbide, nitride or boride, mostly measured as liquid drops and then raised by 28% (the median by which the solid metals' calculated surface energies exceed their liquids' measured surface tensions), were 1.3 J/m² too high on average, and their differences hardly beat predicting none (1.15 against 1.26 J/m²). The work functions of 41 faces, nearly all of elements, were 0.31 eV off, and 0.11 eV too low on average. Works between other compounds, and the distance, are unchecked. About a fifth of the library was added after this comparison: most of its magnets, ordered alloys and semimetals, every crystal of over 24 atoms, and those with Pr, Nd or a noble gas.", "properties": {"work of separation": {"bar": "missed, with an error in a change of 1.18 J/m², against a bar of 0.45 and 1.44 for predicting no change", "least_change_taken_as_resolved": "1.45 J/m²"}, "contact potential": {"bar": "missed, with an error in a change of 0.41 eV, against a bar of 0.30 and 0.82 for predicting no change", "least_change_taken_as_resolved": "0.45 eV"}}}, "warnings": ["Nothing tests how far the two crystals would react in time, or whether this interface could be grown. Other faces, endings or oxygen contents can give very different values."], "substrate": {"formula": "Pd3Sn", "space_group": "Pm-3m", "lattice_lengths_A": [3.993, 3.993, 3.993], "face": "(100)", "cells_in_the_ending": 1, "outer_planes_before_relaxing": "Pd₂, PdSn at 2.0 Å", "on_the_relaxed_bare_face": "each element's outermost atom lies at a depth of 0.0 Å for Pd and 1.8 Å for Sn", "bare_work_function_eV": 5.01}, "film": {"formula": "YSe", "space_group": "Fm-3m", "lattice_lengths_A": [5.742, 5.742, 5.742], "face": "(100)", "cells_in_the_ending": 1, "outer_planes_before_relaxing": "YSe, YSe at 2.9 Å", "on_the_relaxed_bare_face": "each element's outermost atom lies at a depth of 0.0 Å for Se and 0.5 Å for Y", "note": "The lattice lengths are the unstrained crystal's, and the bare levels the strained film's.", "bare_work_function_eV": 2.74}, "fit": "1 cell of YSe(100) on 1 of Pd₃Sn(100), with [01-1] along [010], in 15.9 Å² and 22 atoms; the film is strained by −1.7% and −1.7% in the plane and +0.5% along its normal", "values": {"work_of_separation_J_per_m2": 2.64, "shortest_distance_across_A": 2.92, "contact_potential_eV": -2.27}, "standard_errors": {}, "definitions": {"work_of_separation_J_per_m2": "The energy to part the interface into two relaxed slabs, with the film still strained.", "shortest_distance_across_A": "The shortest distance between an atom of the substrate and one of the film.", "contact_potential_eV": "The film's work function less the substrate's, on the bare faces that join."}, "search": ["the learned potential PET-MAD, with D3's dispersion, relaxed 32 placings of 2 pairs of endings, and has a work of separation of 2.75 J/m² for this one", "Pd₃Sn ends, before relaxing and in one cell of its face, in Pd₂, PdSn at 2.0 Å", "YSe ends, before relaxing and in one cell of its face, in YSe, YSe at 2.9 Å"], "other_endings": ["in the same DFT with Pd₃Sn ending in PdSn, Pd₂ at 2.0 Å, which ranks 1.06 J/m² behind: contact potential −1.38 eV and work of separation 1.55 J/m², with a bare work function of 4.12 eV for Pd₃Sn and Y–Pd nearest across (its joined cell's furthest atom, of Y, moved 0.79 Å)"], "bonding": "shortest distance across 2.92 Å (Y–Pd, the film's atom first); contacts within 1.17 times their covalent radii and 0.7 Å of both atoms' shortest: Y–Pd 25.1 per nm² at 2.92–2.95 Å", "structure": {"cell_A": [[3.993, 0.0, 0.0], [0.0, 3.993, 0.0], [0.0, 0.0, 38.4]], "symbols": "Pd Sn Pd Pd Pd Sn Pd Pd Pd Sn Pd Pd Y Se Y Se Y Se Y Se Y Se", "substrate_atoms": 12, "positions_from_the_learned_potential_A": [[2.0, 2.0, 6.85], [3.99, 0.0, 6.88], [3.99, 2.0, 8.81], [2.0, 0.0, 8.81], [1.99, 2.0, 10.8], [3.99, 3.99, 10.84], [3.99, 2.0, 12.79], [2.0, 3.99, 12.79], [1.99, 1.99, 14.76], [3.99, 0.0, 14.81], [0.0, 2.0, 16.78], [1.99, 3.99, 16.78], [2.04, 1.94, 31.12], [0.04, 3.94, 31.55], [0.04, 3.94, 28.56], [2.04, 1.94, 28.39], [2.04, 1.95, 25.59], [0.04, 3.94, 25.59], [0.04, 3.94, 22.73], [2.03, 1.95, 22.66], [2.03, 1.96, 18.92], [0.03, 3.95, 19.91]], "relaxed_positions_A": [[2.0, 2.0, 6.85], [3.99, 0.0, 6.88], [3.99, 2.0, 8.81], [2.0, 0.0, 8.81], [1.99, 2.0, 10.8], [3.99, 3.99, 10.84], [3.99, 1.99, 12.8], [2.0, 3.99, 12.8], [2.0, 1.99, 14.77], [3.99, -0.0, 14.83], [0.0, 1.99, 16.77], [2.0, 3.99, 16.77], [2.03, 1.95, 31.09], [0.03, 3.95, 31.52], [0.03, 3.94, 28.53], [2.03, 1.95, 28.36], [2.03, 1.95, 25.56], [0.03, 3.95, 25.56], [0.03, 3.95, 22.72], [2.03, 1.96, 22.61], [2.02, 1.97, 18.92], [0.03, 3.96, 19.88]], "largest_force_eV_per_A": 0.03}, "run_times": ["structure search with the learned potential PET-MAD and D3 (22 atoms): 93 s on 16 vCPUs (AMD EPYC).", "r²SCAN+rVV10 relaxation of a slab in our DFT code, 5 runs (10 to 22 atoms): 16 to 61 s each on 16 vCPUs (AMD EPYC, Intel Xeon).", "r²SCAN+rVV10 single point of a slab in our DFT code, 5 runs (10 to 22 atoms): 10 to 54 s each on 16 vCPUs (AMD EPYC, Intel Xeon)."]}